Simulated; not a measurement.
{"formula": "CH10AlFN2O6P2", "space_group": "Cmcm", "property": "point defect", "of": {"defect": "Cl on O's site", "site": ["O", "8g", 0.1652, 0.6086, 0.25]}, "method": {"name": "HSE06 supercell at one k-point, with the atoms held where r²SCAN+rVV10 left them after a search in PBEsol, and corrected for its size", "program": "VASP 6.6.1, with our DFT code for the band gap and the permittivities, and pydefect 0.10.1 for the correction"}, "notes": ["Charges from +1 to −1 were calculated, in a supercell of 92 atoms whose images lie 9.1 Å apart. There, at one mean-value k-point, away from Γ, VASP relaxed 13 defect structures with PBEsol, and then, with r²SCAN+rVV10, the best at each charge that the defect held. A relaxation stops, often at its first step in the second functional, once it is predicted to gain under 4 meV more in the first or 8 meV in the second, and that gain is counted. One that runs out of steps may have up to 50 meV left. The size correction (after Kumagai and Oba) uses a static permittivity of 4.6 to 5.6 by axis. Of two sites it is on the one that is lowest at a charge of +1, by 0.30 eV in PBEsol. Its other charges were started only there, and on another site its levels may differ.", "The remaining notes are on the crystal's structure and ground state.", "The gap in r²SCAN+rVV10 is typically 20 to 30% too narrow, by our tests."], "caution": "Some of these results are doubtful; see the notes after them.", "structure": {"cell": {"a": 16.613, "b": 7.374, "c": 7}, "sites": [["N", "8g", 0.1782, 0.238, 0.25], ["H", "8f", 0, 0.5167, 0.6261], ["H", "8g", 0.1764, 0.3792, 0.25], ["H", "8g", 0.2373, 0.1919, 0.25], ["H", "16h", 0.1477, 0.1944, 0.1301], ["Al", "4a", 0, 0, 0], ["C", "4c", 0, 0.5726, 0.25], ["P", "8g", 0.0885, 0.7166, 0.25], ["O", "8g", 0.1652, 0.6086, 0.25], ["O", "16h", 0.0807, 0.1639, 0.5701], ["F", "4c", 0, 0.0935, 0.25]], "relaxed_in": "r²SCAN+rVV10", "starting_structure": "a measured one from the Crystallography Open Database"}, "values": {"host_band_gap_eV": 7.34, "stable_charges": [1, -1], "transition_levels": [{"charges": "+1/-1", "above_valence_band_eV": 4.54, "below_conduction_band_eV": 2.8}]}, "ground_state": {"method": "r²SCAN+rVV10", "program": "our DFT code", "energy_above_hull_meV_per_atom": 0, "magnetic_order": "none"}, "notes_on_the_results": {"notes": ["VASP then ran HSE06 on three of the defect's structures and on the perfect cell, with the atoms held. Those are the states that were stable in r²SCAN or might become so, and the hybrid hasn't tested any other charge. The valence-band top is the perfect cell's highest level, moved by r²SCAN's step from its k-point to the true top, and the gap of 7.3 eV is HSE06's by our DFT code.", "As the Fermi level rises through the gap, the defect's charge goes from +1 to −1. (+1/−1) lies 4.54 eV above the valence-band top and 2.80 eV below the conduction-band bottom. It takes more than one electron at once (negative U), and there the charge 0 lies 0.28 eV higher.", "Counting from the valence-band top, the study from r²SCAN+rVV10's energies, in the same gap, has (+1/−1) at 4.39 eV.", "At a charge of +1, it has 1 P at 2.01 Å and 1 H at 2.19 Å, where O had 1 P at 1.50 Å and 2 H at 1.70 to 1.73 Å (of which 1 H is now 2.69 Å away), and lies 0.5 Å off the site, and 2 H atoms have moved 1.5 to 1.6 Å away from the defect's site. At a charge of −1, it has 2 H at 1.96 to 2.00 Å, where O had 1 P at 1.50 Å and 2 H at 1.70 to 1.73 Å (of which 1 P is now 3.32 Å away), and lies 2.1 Å off the site.", "At a charge of 0, HSE06 leaves a force of 1.2 eV/Å, net of any in the perfect cell, on an atom of a localised state that misses being stable by 0.28 eV, so that state might gain up to some tenths of an eV by relaxing.", "At a charge of −1 it has moved so far that it is really an interstitial beside a vacancy. Only the nearest neighbours are listed, so longer bonds may be left out.", "HSE06 often makes so wide a gap too narrow, by a few tenths of an eV or, in the widest, by over 2 eV, so levels may lie further from one edge or both than is given, and one just inside the true gap may be missed."], "on_the_method": {"known_error": "Twenty donors' levels were 0.13 eV from measured ones on average, but the eight deeper than 0.1 eV were 0.3 off and the worst 1.2."}}, "run_times": {"this_property": ["Our DFT code, r²SCAN single point (46 atoms, 24 k-points): 11 s on 4 vCPUs (AMD EPYC).", "Our DFT code, r²SCAN single point (46 atoms, 90 k-points): 11 s on 16 vCPUs (AMD EPYC).", "Our DFT code, r²SCAN single point with band energies, 2 runs (46 atoms, 24 k-points): 8 s (bands at 18 k-points) and 11 s (bands at 33 k-points) on 16 vCPUs (AMD EPYC).", "Our DFT code, HSE06 single point with band energies (46 atoms, 3×3×3 k-mesh, bands at 2 k-points): 2.1 min on 16 vCPUs (AMD EPYC).", "Our DFT code, r²SCAN single point with band energies (46 atoms, 48 k-points, bands at 4 k-points): 8 s on 16 vCPUs (AMD EPYC).", "Our DFT code, r²SCAN DFPT Γ-point phonons, permittivity and Born charges with their ground state (46 atoms, 24 k-points, further k-points of its own for the field's response): 65 s on 16 vCPUs (AMD EPYC).", "pydefect, finite-size charge corrections, 16 runs: 2 to 3 s each on 4 vCPUs, summing to 35 s.", "Its runs, timed or not, include those on the perfect crystal, and the semilocal search for the defect's structures."]}}